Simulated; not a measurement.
{"material": "amorphous Al₆₀Si₄₀ oxynitride with 50% N", "nominal_atomic_percent": {"Al": 25.42, "N": 28.81, "O": 28.81, "Si": 16.95}, "how_its_cells_were_made": "The learned potential PET-MAD-S 1.6 cooled 6 melts of about 98 atoms (starting temperature 3700 to 4200 K) at 81 to 92 K/ps, with its pressure corrected to DFT's, to 45% of their starting temperature, and then to 300 K in a few ps. VASP, in r²SCAN+rVV10 without spin, then relaxed each glass's atoms and volume at 0 K. Springs kept the hot anions from pairing. So fast a quench leaves more disorder than a real glass has, and the composition may really crystallise or unmix.", "cell": "Number 3 of 6. One cell's values scatter about the glass's.", "atoms_in_the_cell": {"Al": 24, "N": 28, "O": 28, "Si": 17}, "structure": {"method": "A learned potential's quench, last relaxed in r²SCAN+rVV10 by our DFT code.", "cubic_cell_side_angstrom": 10.249, "positions_angstrom": {"Al": [[5.99, 5.59, 4.75], [1.38, 8.82, 7.62], [8.94, 5.3, 3.39], [0.52, 5.35, 0.51], [8.91, 9.45, 7.76], [7.85, 6.33, 0.53], [4.08, 8.65, 7.86], [6.81, 9.96, 5.58], [5.59, 8.56, 0.91], [10.06, 9.15, 4.74], [4.96, 6.0, 1.94], [7.51, 7.88, 3.23], [4.46, 1.54, 8.01], [5.83, 3.75, 10.15], [5.87, 1.05, 0.64], [2.58, 7.49, 10.17], [2.14, 7.02, 2.98], [2.11, 4.22, 2.7], [7.33, 4.6, 7.49], [9.96, 3.03, 9.07], [4.54, 5.86, 9.08], [7.52, 1.57, 8.02], [1.88, 4.97, 7.98], [3.04, 3.62, 5.88]], "N": [[8.75, 6.95, 2.14], [4.34, 2.61, 6.51], [6.89, 9.94, 1.28], [9.83, 4.82, 5.0], [10.05, 8.19, 8.34], [7.2, 7.91, 9.85], [9.28, 5.72, 9.73], [0.64, 8.67, 3.14], [5.78, 7.65, 2.57], [2.49, 2.86, 1.55], [4.64, 6.84, 4.94], [1.24, 7.06, 1.14], [7.55, 6.46, 4.53], [1.97, 0.14, 1.25], [0.66, 9.88, 6.26], [2.11, 3.53, 4.35], [1.83, 6.52, 4.79], [5.88, 2.68, 1.36], [3.28, 8.48, 3.11], [7.99, 6.37, 7.4], [3.16, 1.68, 9.35], [7.36, 8.69, 6.94], [5.18, 7.23, 8.05], [8.17, 9.08, 4.56], [0.26, 4.59, 2.17], [1.32, 4.04, 9.52], [8.09, 3.74, 2.79], [2.62, 9.04, 9.09]], "O": [[6.45, 4.2, 5.92], [8.34, 3.21, 8.03], [0.37, 1.67, 8.16], [10.14, 2.13, 5.4], [2.8, 7.98, 6.75], [5.94, 2.4, 4.08], [3.28, 5.28, 6.69], [4.53, 10.02, 0.41], [1.44, 3.65, 6.76], [6.31, 5.4, 0.79], [9.16, 2.83, 0.35], [9.5, 9.12, 0.75], [8.71, 0.72, 6.89], [6.63, 1.43, 6.35], [2.08, 0.78, 3.6], [0.05, 1.88, 2.47], [3.2, 5.63, 2.41], [4.33, 7.13, 0.45], [9.76, 7.49, 5.58], [5.39, 9.48, 4.67], [2.71, 6.23, 8.95], [0.49, 5.93, 7.3], [6.02, 4.7, 8.64], [4.03, 4.21, 9.94], [5.61, 4.75, 3.22], [4.8, 10.15, 7.59], [6.02, 1.9, 9.08], [8.13, 0.14, 9.12]], "Si": [[9.5, 6.61, 8.32], [6.44, 3.32, 2.79], [6.79, 7.56, 8.16], [2.72, 3.14, 10.15], [2.1, 9.6, 2.81], [3.2, 6.68, 5.77], [0.67, 3.53, 5.22], [8.0, 9.41, 0.2], [0.41, 6.13, 5.59], [4.77, 8.23, 3.87], [9.46, 3.18, 1.91], [8.06, 7.55, 5.75], [10.12, 7.99, 1.73], [1.63, 1.57, 2.2], [0.04, 1.15, 6.67], [5.76, 2.64, 5.66], [2.96, 0.16, 10.12]]}}, "density": {"method": "The volume that VASP's r²SCAN+rVV10 gave after the learned potential's quench.", "known_error": "It was 4% from the measured density (root mean square) in 45 oxide glasses and dense films.", "g_per_cm3": 3.03}, "thermal_conductivity": {"method": "Calculated by the harmonic theory of Allen and Feldman, in r²SCAN+rVV10 without spin, by our plane-wave PAW DFT code. That relaxed the cell's atoms again at its volume, to 0.003 eV/Å, and found its force constants by perturbation theory, at 500 eV and Γ. They were interpolated to 4×4×4 wavevectors, with the long-ranged forces of the Born charges. A mode's diffusivity sums its couplings to the others by the heat flux, and we gave that sum's delta function a Gaussian's standard deviation of 1.7 meV, which is four spacings of the lower half of the modes. The modes have Bose–Einstein statistics, and the structure is frozen at every temperature. Anharmonicity, the long free paths of sound waves, any electrons' heat and a film's interfaces are left out.", "known_error": "It usually reads low, and it failed its check on films. For about 55 bulk oxide glasses at room temperature, it gave a median 0.8 of the measured value, and 0.65 to 1.1 for eight in ten. About a quarter of those were measured as diffusivities, which we multiplied by our own heat capacities. For 19 oxide and nitride films the median was 0.8 too, but that range was 0.5 to 1.6, and it predicted the changes between one laboratory's films no better than assuming none. In–Zn and In–Ga–Zn oxides read 0.45 to 0.75, and no oxide of Hf or Zr could be checked. Other temperatures are nearly unchecked, and the cold values can be much lower still, as Si₃N₄'s was at 100 K.", "cautions": ["Some of these results are doubtful; see the notes after them."], "at_300_k_w_per_m_k": 1.35, "along_x_y_and_z_at_300_k_w_per_m_k": [1.36, 1.39, 1.29], "by_temperature_w_per_m_k": {"100 K": 0.508, "150 K": 0.811, "200 K": 1.04, "250 K": 1.22, "300 K": 1.35, "400 K": 1.52, "500 K": 1.62, "600 K": 1.68}, "notes_on_the_results": {"cautions": ["In this cell, halving or doubling the Gaussian changes the value at 100 K by 15%."]}}, "dielectric_response": {"method": "Perturbation theory in r²SCAN+rVV10 by our DFT code, on a shifted 2×2×2 mesh, with the ions' part from the harmonic modes at Γ. One soft mode can dominate that part in a cell.", "known_error": "These weren't themselves checked against measurements. In 356 oxide cells both constants were a median 2% above those of a method in VASP, whose static constant erred by about 25% against measured oxides. That one was 1.6 to 1.8 times too high for five of nine films with much La or Zr, and only 0.4 to 0.6 of the four highest measured constants, those of Nb₂O₅, SrTa₂O₆, LaLuO₃ and a bismuth borate.", "electronic_dielectric_constant": 3.38, "static_dielectric_constant": 8.31, "mean_born_charges_e": {"Al": 2.76, "N": -2.28, "O": -1.97, "Si": 3.11}}, "run_times": ["r²SCAN+rVV10 relaxation, perturbation theory with a field and Allen–Feldman sums in our DFT code (97 atoms): 333 s on 16 vCPUs (AMD EPYC)."]}